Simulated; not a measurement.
{"series": "the Si vacancy in a stack of Si₃N₄ on Si(111), by its depth at interface 1, Si(111) under Si₃N₄", "what_changes": "its depth, and with it the local bonds and strain, and the potential of any built-in field, which in a glass is an accident of this small cell", "about": "These values are gathered from the members' own records, and the series may have further members that aren't given here. A pair of members is compared in the methods that have both. The methods disagree on it if two put it in opposite orders, each by more than any stated margin, and it's otherwise too close to tell if one is within that margin. Signs are counted likewise. A percentage is null where the mean size is within the margin. Agreement between methods doesn't show that they're right.", "quantities": [{"quantity": "the level +2/+1, in eV over the valence edge of Si", "methods_and_checks": ["Plane-wave PAW DFT, with waves that fade out about a cutoff of 510 eV and end at 561, the one k-point (¼, ¼, ¼) and 0.01 eV of Gaussian smearing. The meta-GGA r²SCAN and the screened hybrid HSE06 each relaxed all the atoms, at a fixed lattice. Each cell is a periodic stack of 200 to 350 atoms or so, and a charge's images are corrected for in a model of layered dielectrics. Each charge has the lowest form that a search found near that site with the charge kept at the defect. Where a level lies outside the stack's gap, one of its charges is only metastable, and may lie several eV over a form that gives its carrier to the bands. A layer's band edges are calculated apart, in the same functional on a k-mesh, and lined up by the potential at its inner atoms. They are the bulk material's, and lack a thin layer's confinement, though a monolayer's are those of the lone sheet. A crystal's have r²SCAN's shift from spin–orbit coupling, which nothing else has, and a glass's lie in the tails of its bands. Against 10 measured levels of dangling bonds at Si and SiC under SiO₂, HSE06 was 0.58 eV off on average (28% of the gap). That failed our check, as it did no better between like cases than predicting no change. On Si its +1/0 levels were on average 0.31 eV too low (28%), and its 0/−1 levels 0.13 eV too high (12%). On SiC those of a C adatom over a second-layer C, which may not be the measured centre, were 2.01 eV too high (62%). Against 46 measured levels of main-group defects in bulk crystals, placed in the middle of such stacks' channels, HSE06 gave a value for 43, and was 0.13 eV off on average (7% of the gap). That missed our marks, but beat predicting no change between like cases. Against 24 measured levels of transition metals placed likewise, HSE06 was 0.18 eV off on average (13% of the gap). That passed our check. Against 9 measured levels in insulators, which are less surely assigned, HSE06 gave a value for 7, and was 0.54 eV off on average (8% of the insulator's calculated gap), mostly too low. That missed our marks, but beat predicting no change between like cases. Against 36 measured valence offsets at insulators, HSE06 was 0.73 eV off on average (36% of their size), mostly too low. That missed our marks, but beat predicting no change between like cases. HSE06's isotropic hyperfine couplings were a median of 22% from 9 measured ones. That missed our marks, but beat predicting no change between like cases."], "members": [{"member": "7.0 Å into the Si from interface 1, Si(111) under Si₃N₄ (at Si65, which was bonded to four Si)", "note": "In r²SCAN charge −2 lies 0.30 eV lower, by its relaxation alone, once the defect has moved to a site nearby, which isn't counted here. A cell of twice the area moves HSE06's energy of charge −2 by -0.22 eV, so the values aren't converged to better than that.", "HSE06": -0.1, "HISS": 0.09, "TASK": -0.55, "r²SCAN": -0.34}, {"member": "4.6 Å into the Si from interface 1, Si(111) under Si₃N₄ (at Si77, which was bonded to four Si)", "note": "In r²SCAN charge +2 lies 0.22 eV lower, by its relaxation alone, once the defect has moved to a site nearby, which isn't counted here. In r²SCAN charge +1 lies 0.18 eV lower, by its relaxation alone, once the defect has moved to a site nearby, which isn't counted here. In r²SCAN charge 0 lies 0.10 eV lower, by its relaxation alone, once the defect has moved to a site nearby, which isn't counted here. In r²SCAN charge −1 lies 0.14 eV lower, by its relaxation alone, once the defect has moved to a site nearby, which isn't counted here. In r²SCAN charge −2 lies 0.33 eV lower, by its relaxation alone, once the defect has moved to a site nearby, which isn't counted here. A cell of twice the area moves HSE06's energy of charge −2 by -0.19 eV, so the values aren't converged to better than that.", "HSE06": -0.33, "HISS": -0.23, "TASK": -0.65, "r²SCAN": -0.48}, {"member": "3.7 Å into the Si from interface 1, Si(111) under Si₃N₄ (at Si86, which was bonded to four Si)", "note": "In HSE06 these two charges are never the lowest together. In HSE06's charge +1, 0, −1 and −2 one of the stack's own H atoms has left its bond (N149–H150), which makes another defect. Its energy and levels include that reaction.", "HSE06": 0.17, "HISS": 0.29, "TASK": -0.41, "r²SCAN": -0.16}, {"member": "1.7 Å into the Si from interface 1, Si(111) under Si₃N₄ (at Si102, which was bonded to four Si)", "note": "In HSE06 these two charges are never the lowest together. In HSE06's charge +2, +1 and 0 a neighbouring N has moved into the vacant site and left its own, which makes another defect. So a level between such a charge and another joins two different defects. In charge +1 the atoms ended in different forms in HSE06 and r²SCAN, so part of their difference is one of structure. In HSE06's charge +2, +1 and 0 one of the stack's own H atoms has left its bond (N147–H148), which makes another defect. Its energy and levels include that reaction.", "HSE06": 0.13, "HISS": 0.23, "TASK": -0.16, "r²SCAN": -0.17}, {"member": "0.7 Å into the Si from interface 1, Si(111) under Si₃N₄ (at Si111, which was bonded to three Si and one N)", "note": "In r²SCAN charge 0 lies 0.41 eV lower, by its relaxation alone, once the defect has moved to a site nearby, which isn't counted here. In r²SCAN charge −1 lies 0.44 eV lower, by its relaxation alone, once the defect has moved to a site nearby, which isn't counted here. In HSE06's charge +2 and +1 a neighbouring Si has moved into the vacant site and left its own, which makes another defect. So a level between such a charge and another joins two different defects. In HSE06 these atoms have left their sites in the clean stack, by up to 2.0 Å: in charge +2, Si102 and N276; in charge +1, N276. The energies and levels of such a charge include that rearrangement.", "HSE06": 0.45, "HISS": 0.56, "TASK": 0.01, "r²SCAN": 0.12}], "agreement": {"margin": 0.05, "HISS against HSE06": {"on_each_member's_sign": {"agree": 4, "disagree": 1}, "on_each_pair's_order": {"agree": 9, "disagree": 0, "too_close_to_tell": 1}, "mean_difference": 0.124, "mean_absolute_difference_as_percent_of_the_mean_size": 52.5, "mean_absolute_difference_in_changes_between_members_as_percent_of_their_mean_size": 10.9}, "TASK against HSE06": {"on_each_member's_sign": {"agree": 2, "disagree": 2, "too_close_to_tell": 1}, "on_each_pair's_order": {"agree": 9, "disagree": 0, "too_close_to_tell": 1}, "mean_difference": -0.416, "mean_absolute_difference_as_percent_of_the_mean_size": 176.3, "mean_absolute_difference_in_changes_between_members_as_percent_of_their_mean_size": 38.8}, "r²SCAN against HSE06": {"on_each_member's_sign": {"agree": 3, "disagree": 2}, "on_each_pair's_order": {"agree": 9, "disagree": 0, "too_close_to_tell": 1}, "mean_difference": -0.27, "mean_absolute_difference_as_percent_of_the_mean_size": 114.4, "mean_absolute_difference_in_changes_between_members_as_percent_of_their_mean_size": 24.6}}}, {"quantity": "the level +1/0, in eV over the valence edge of Si", "methods_and_checks": ["Plane-wave PAW DFT, with waves that fade out about a cutoff of 510 eV and end at 561, the one k-point (¼, ¼, ¼) and 0.01 eV of Gaussian smearing. The meta-GGA r²SCAN and the screened hybrid HSE06 each relaxed all the atoms, at a fixed lattice. Each cell is a periodic stack of 200 to 350 atoms or so, and a charge's images are corrected for in a model of layered dielectrics. Each charge has the lowest form that a search found near that site with the charge kept at the defect. Where a level lies outside the stack's gap, one of its charges is only metastable, and may lie several eV over a form that gives its carrier to the bands. A layer's band edges are calculated apart, in the same functional on a k-mesh, and lined up by the potential at its inner atoms. They are the bulk material's, and lack a thin layer's confinement, though a monolayer's are those of the lone sheet. A crystal's have r²SCAN's shift from spin–orbit coupling, which nothing else has, and a glass's lie in the tails of its bands. Against 10 measured levels of dangling bonds at Si and SiC under SiO₂, HSE06 was 0.58 eV off on average (28% of the gap). That failed our check, as it did no better between like cases than predicting no change. On Si its +1/0 levels were on average 0.31 eV too low (28%), and its 0/−1 levels 0.13 eV too high (12%). On SiC those of a C adatom over a second-layer C, which may not be the measured centre, were 2.01 eV too high (62%). Against 46 measured levels of main-group defects in bulk crystals, placed in the middle of such stacks' channels, HSE06 gave a value for 43, and was 0.13 eV off on average (7% of the gap). That missed our marks, but beat predicting no change between like cases. Against 24 measured levels of transition metals placed likewise, HSE06 was 0.18 eV off on average (13% of the gap). That passed our check. Against 9 measured levels in insulators, which are less surely assigned, HSE06 gave a value for 7, and was 0.54 eV off on average (8% of the insulator's calculated gap), mostly too low. That missed our marks, but beat predicting no change between like cases. Against 36 measured valence offsets at insulators, HSE06 was 0.73 eV off on average (36% of their size), mostly too low. That missed our marks, but beat predicting no change between like cases. HSE06's isotropic hyperfine couplings were a median of 22% from 9 measured ones. That missed our marks, but beat predicting no change between like cases."], "members": [{"member": "7.0 Å into the Si from interface 1, Si(111) under Si₃N₄ (at Si65, which was bonded to four Si)", "note": "In r²SCAN charge −2 lies 0.30 eV lower, by its relaxation alone, once the defect has moved to a site nearby, which isn't counted here. A cell of twice the area moves HSE06's energy of charge −2 by -0.22 eV, so the values aren't converged to better than that.", "HSE06": -0.07, "HISS": 0.23, "TASK": -0.37, "r²SCAN": -0.2}, {"member": "4.6 Å into the Si from interface 1, Si(111) under Si₃N₄ (at Si77, which was bonded to four Si)", "note": "In r²SCAN charge +2 lies 0.22 eV lower, by its relaxation alone, once the defect has moved to a site nearby, which isn't counted here. In r²SCAN charge +1 lies 0.18 eV lower, by its relaxation alone, once the defect has moved to a site nearby, which isn't counted here. In r²SCAN charge 0 lies 0.10 eV lower, by its relaxation alone, once the defect has moved to a site nearby, which isn't counted here. In r²SCAN charge −1 lies 0.14 eV lower, by its relaxation alone, once the defect has moved to a site nearby, which isn't counted here. In r²SCAN charge −2 lies 0.33 eV lower, by its relaxation alone, once the defect has moved to a site nearby, which isn't counted here. A cell of twice the area moves HSE06's energy of charge −2 by -0.19 eV, so the values aren't converged to better than that.", "HSE06": 0.01, "HISS": 0.31, "TASK": -0.3, "r²SCAN": -0.15}, {"member": "3.7 Å into the Si from interface 1, Si(111) under Si₃N₄ (at Si86, which was bonded to four Si)", "note": "In HSE06 these two charges are never the lowest together. In HSE06's charge +1, 0, −1 and −2 one of the stack's own H atoms has left its bond (N149–H150), which makes another defect. Its energy and levels include that reaction.", "HSE06": -0.74, "HISS": -0.56, "TASK": -1.16, "r²SCAN": -0.89}, {"member": "1.7 Å into the Si from interface 1, Si(111) under Si₃N₄ (at Si102, which was bonded to four Si)", "note": "In HSE06 these two charges are never the lowest together. In HSE06's charge +2, +1 and 0 a neighbouring N has moved into the vacant site and left its own, which makes another defect. So a level between such a charge and another joins two different defects. In charge +1 the atoms ended in different forms in HSE06 and r²SCAN, so part of their difference is one of structure. In HSE06's charge +2, +1 and 0 one of the stack's own H atoms has left its bond (N147–H148), which makes another defect. Its energy and levels include that reaction.", "HSE06": -0.61, "HISS": -0.51, "TASK": -1.15, "r²SCAN": -0.85}, {"member": "0.7 Å into the Si from interface 1, Si(111) under Si₃N₄ (at Si111, which was bonded to three Si and one N)", "note": "In r²SCAN charge 0 lies 0.41 eV lower, by its relaxation alone, once the defect has moved to a site nearby, which isn't counted here. In r²SCAN charge −1 lies 0.44 eV lower, by its relaxation alone, once the defect has moved to a site nearby, which isn't counted here. In HSE06's charge +2 and +1 a neighbouring Si has moved into the vacant site and left its own, which makes another defect. So a level between such a charge and another joins two different defects. In HSE06 these atoms have left their sites in the clean stack, by up to 2.0 Å: in charge +2, Si102 and N276; in charge +1, N276. The energies and levels of such a charge include that rearrangement.", "HSE06": 0.5, "TASK": 0.04, "r²SCAN": 0.09}]}, {"quantity": "the level 0/−1, in eV over the valence edge of Si", "methods_and_checks": ["Plane-wave PAW DFT, with waves that fade out about a cutoff of 510 eV and end at 561, the one k-point (¼, ¼, ¼) and 0.01 eV of Gaussian smearing. The meta-GGA r²SCAN and the screened hybrid HSE06 each relaxed all the atoms, at a fixed lattice. Each cell is a periodic stack of 200 to 350 atoms or so, and a charge's images are corrected for in a model of layered dielectrics. Each charge has the lowest form that a search found near that site with the charge kept at the defect. Where a level lies outside the stack's gap, one of its charges is only metastable, and may lie several eV over a form that gives its carrier to the bands. A layer's band edges are calculated apart, in the same functional on a k-mesh, and lined up by the potential at its inner atoms. They are the bulk material's, and lack a thin layer's confinement, though a monolayer's are those of the lone sheet. A crystal's have r²SCAN's shift from spin–orbit coupling, which nothing else has, and a glass's lie in the tails of its bands. Against 10 measured levels of dangling bonds at Si and SiC under SiO₂, HSE06 was 0.58 eV off on average (28% of the gap). That failed our check, as it did no better between like cases than predicting no change. On Si its +1/0 levels were on average 0.31 eV too low (28%), and its 0/−1 levels 0.13 eV too high (12%). On SiC those of a C adatom over a second-layer C, which may not be the measured centre, were 2.01 eV too high (62%). Against 46 measured levels of main-group defects in bulk crystals, placed in the middle of such stacks' channels, HSE06 gave a value for 43, and was 0.13 eV off on average (7% of the gap). That missed our marks, but beat predicting no change between like cases. Against 24 measured levels of transition metals placed likewise, HSE06 was 0.18 eV off on average (13% of the gap). That passed our check. Against 9 measured levels in insulators, which are less surely assigned, HSE06 gave a value for 7, and was 0.54 eV off on average (8% of the insulator's calculated gap), mostly too low. That missed our marks, but beat predicting no change between like cases. Against 36 measured valence offsets at insulators, HSE06 was 0.73 eV off on average (36% of their size), mostly too low. That missed our marks, but beat predicting no change between like cases. HSE06's isotropic hyperfine couplings were a median of 22% from 9 measured ones. That missed our marks, but beat predicting no change between like cases."], "members": [{"member": "7.0 Å into the Si from interface 1, Si(111) under Si₃N₄ (at Si65, which was bonded to four Si)", "note": "In r²SCAN charge −2 lies 0.30 eV lower, by its relaxation alone, once the defect has moved to a site nearby, which isn't counted here. A cell of twice the area moves HSE06's energy of charge −2 by -0.22 eV, so the values aren't converged to better than that.", "HSE06": 0.82, "HISS": 1.01, "TASK": 0.72, "r²SCAN": 0.57}, {"member": "4.6 Å into the Si from interface 1, Si(111) under Si₃N₄ (at Si77, which was bonded to four Si)", "note": "In r²SCAN charge +2 lies 0.22 eV lower, by its relaxation alone, once the defect has moved to a site nearby, which isn't counted here. In r²SCAN charge +1 lies 0.18 eV lower, by its relaxation alone, once the defect has moved to a site nearby, which isn't counted here. In r²SCAN charge 0 lies 0.10 eV lower, by its relaxation alone, once the defect has moved to a site nearby, which isn't counted here. In r²SCAN charge −1 lies 0.14 eV lower, by its relaxation alone, once the defect has moved to a site nearby, which isn't counted here. In r²SCAN charge −2 lies 0.33 eV lower, by its relaxation alone, once the defect has moved to a site nearby, which isn't counted here. A cell of twice the area moves HSE06's energy of charge −2 by -0.19 eV, so the values aren't converged to better than that.", "HSE06": 0.8, "HISS": 0.96, "TASK": 0.65, "r²SCAN": 0.58}, {"member": "3.7 Å into the Si from interface 1, Si(111) under Si₃N₄ (at Si86, which was bonded to four Si)", "note": "In HSE06's charge +1, 0, −1 and −2 one of the stack's own H atoms has left its bond (N149–H150), which makes another defect. Its energy and levels include that reaction.", "HSE06": 0.92, "HISS": 1.09}, {"member": "1.7 Å into the Si from interface 1, Si(111) under Si₃N₄ (at Si102, which was bonded to four Si)", "note": "In HSE06 these two charges are never the lowest together. In HSE06's charge +2, +1 and 0 a neighbouring N has moved into the vacant site and left its own, which makes another defect. So a level between such a charge and another joins two different defects. In charge +1 the atoms ended in different forms in HSE06 and r²SCAN, so part of their difference is one of structure. In HSE06's charge +2, +1 and 0 one of the stack's own H atoms has left its bond (N147–H148), which makes another defect. Its energy and levels include that reaction.", "HSE06": 2.27, "HISS": 2.69, "TASK": 2.22, "r²SCAN": 1.98}, {"member": "0.7 Å into the Si from interface 1, Si(111) under Si₃N₄ (at Si111, which was bonded to three Si and one N)", "note": "In r²SCAN charge 0 lies 0.41 eV lower, by its relaxation alone, once the defect has moved to a site nearby, which isn't counted here. In r²SCAN charge −1 lies 0.44 eV lower, by its relaxation alone, once the defect has moved to a site nearby, which isn't counted here. In HSE06's charge +2 and +1 a neighbouring Si has moved into the vacant site and left its own, which makes another defect. So a level between such a charge and another joins two different defects. In HSE06 these atoms have left their sites in the clean stack, by up to 2.0 Å: in charge +2, Si102 and N276; in charge +1, N276. The energies and levels of such a charge include that rearrangement.", "HSE06": 0.79, "HISS": 1.0, "TASK": 0.59, "r²SCAN": 0.58}]}, {"quantity": "the level −1/−2, in eV over the valence edge of Si", "methods_and_checks": ["Plane-wave PAW DFT, with waves that fade out about a cutoff of 510 eV and end at 561, the one k-point (¼, ¼, ¼) and 0.01 eV of Gaussian smearing. The meta-GGA r²SCAN and the screened hybrid HSE06 each relaxed all the atoms, at a fixed lattice. Each cell is a periodic stack of 200 to 350 atoms or so, and a charge's images are corrected for in a model of layered dielectrics. Each charge has the lowest form that a search found near that site with the charge kept at the defect. Where a level lies outside the stack's gap, one of its charges is only metastable, and may lie several eV over a form that gives its carrier to the bands. A layer's band edges are calculated apart, in the same functional on a k-mesh, and lined up by the potential at its inner atoms. They are the bulk material's, and lack a thin layer's confinement, though a monolayer's are those of the lone sheet. A crystal's have r²SCAN's shift from spin–orbit coupling, which nothing else has, and a glass's lie in the tails of its bands. Against 10 measured levels of dangling bonds at Si and SiC under SiO₂, HSE06 was 0.58 eV off on average (28% of the gap). That failed our check, as it did no better between like cases than predicting no change. On Si its +1/0 levels were on average 0.31 eV too low (28%), and its 0/−1 levels 0.13 eV too high (12%). On SiC those of a C adatom over a second-layer C, which may not be the measured centre, were 2.01 eV too high (62%). Against 46 measured levels of main-group defects in bulk crystals, placed in the middle of such stacks' channels, HSE06 gave a value for 43, and was 0.13 eV off on average (7% of the gap). That missed our marks, but beat predicting no change between like cases. Against 24 measured levels of transition metals placed likewise, HSE06 was 0.18 eV off on average (13% of the gap). That passed our check. Against 9 measured levels in insulators, which are less surely assigned, HSE06 gave a value for 7, and was 0.54 eV off on average (8% of the insulator's calculated gap), mostly too low. That missed our marks, but beat predicting no change between like cases. Against 36 measured valence offsets at insulators, HSE06 was 0.73 eV off on average (36% of their size), mostly too low. That missed our marks, but beat predicting no change between like cases. HSE06's isotropic hyperfine couplings were a median of 22% from 9 measured ones. That missed our marks, but beat predicting no change between like cases."], "members": [{"member": "7.0 Å into the Si from interface 1, Si(111) under Si₃N₄ (at Si65, which was bonded to four Si)", "note": "In r²SCAN charge −2 lies 0.30 eV lower, by its relaxation alone, once the defect has moved to a site nearby, which isn't counted here. A cell of twice the area moves HSE06's energy of charge −2 by -0.22 eV, so the values aren't converged to better than that.", "HSE06": 1.18, "HISS": 1.54, "TASK": 1.02, "r²SCAN": 0.92}, {"member": "4.6 Å into the Si from interface 1, Si(111) under Si₃N₄ (at Si77, which was bonded to four Si)", "note": "In r²SCAN charge +2 lies 0.22 eV lower, by its relaxation alone, once the defect has moved to a site nearby, which isn't counted here. In r²SCAN charge +1 lies 0.18 eV lower, by its relaxation alone, once the defect has moved to a site nearby, which isn't counted here. In r²SCAN charge 0 lies 0.10 eV lower, by its relaxation alone, once the defect has moved to a site nearby, which isn't counted here. In r²SCAN charge −1 lies 0.14 eV lower, by its relaxation alone, once the defect has moved to a site nearby, which isn't counted here. In r²SCAN charge −2 lies 0.33 eV lower, by its relaxation alone, once the defect has moved to a site nearby, which isn't counted here. A cell of twice the area moves HSE06's energy of charge −2 by -0.19 eV, so the values aren't converged to better than that.", "HSE06": 1.3, "HISS": 1.66, "TASK": 1.14, "r²SCAN": 1.06}, {"member": "3.7 Å into the Si from interface 1, Si(111) under Si₃N₄ (at Si86, which was bonded to four Si)", "note": "In HSE06's charge +1, 0, −1 and −2 one of the stack's own H atoms has left its bond (N149–H150), which makes another defect. Its energy and levels include that reaction.", "HSE06": 1.43, "HISS": 1.75, "TASK": 1.33, "r²SCAN": 1.17}, {"member": "1.7 Å into the Si from interface 1, Si(111) under Si₃N₄ (at Si102, which was bonded to four Si)", "note": "In HSE06 these two charges are never the lowest together. In HSE06's charge +2, +1 and 0 a neighbouring N has moved into the vacant site and left its own, which makes another defect. So a level between such a charge and another joins two different defects. In charge +1 the atoms ended in different forms in HSE06 and r²SCAN, so part of their difference is one of structure. In HSE06's charge +2, +1 and 0 one of the stack's own H atoms has left its bond (N147–H148), which makes another defect. Its energy and levels include that reaction.", "HSE06": 1.17, "HISS": 1.52, "TASK": 0.99, "r²SCAN": 0.94}, {"member": "0.7 Å into the Si from interface 1, Si(111) under Si₃N₄ (at Si111, which was bonded to three Si and one N)", "note": "In r²SCAN charge 0 lies 0.41 eV lower, by its relaxation alone, once the defect has moved to a site nearby, which isn't counted here. In r²SCAN charge −1 lies 0.44 eV lower, by its relaxation alone, once the defect has moved to a site nearby, which isn't counted here. In HSE06's charge +2 and +1 a neighbouring Si has moved into the vacant site and left its own, which makes another defect. So a level between such a charge and another joins two different defects. In HSE06 these atoms have left their sites in the clean stack, by up to 2.0 Å: in charge +2, Si102 and N276; in charge +1, N276. The energies and levels of such a charge include that rearrangement.", "HSE06": 1.3, "HISS": 1.7, "TASK": 1.12, "r²SCAN": 1.05}], "agreement": {"margin": 0.05, "HISS against HSE06": {"on_each_member's_sign": {"agree": 5, "disagree": 0}, "on_each_pair's_order": {"agree": 7, "disagree": 0, "too_close_to_tell": 3}, "mean_difference": 0.358, "mean_absolute_difference_as_percent_of_the_mean_size": 28.1, "mean_absolute_difference_in_changes_between_members_as_percent_of_their_mean_size": 26.6}, "TASK against HSE06": {"on_each_member's_sign": {"agree": 5, "disagree": 0}, "on_each_pair's_order": {"agree": 8, "disagree": 0, "too_close_to_tell": 2}, "mean_difference": -0.156, "mean_absolute_difference_as_percent_of_the_mean_size": 12.2, "mean_absolute_difference_in_changes_between_members_as_percent_of_their_mean_size": 28.1}, "r²SCAN against HSE06": {"on_each_member's_sign": {"agree": 5, "disagree": 0}, "on_each_pair's_order": {"agree": 8, "disagree": 0, "too_close_to_tell": 2}, "mean_difference": -0.248, "mean_absolute_difference_as_percent_of_the_mean_size": 19.4, "mean_absolute_difference_in_changes_between_members_as_percent_of_their_mean_size": 12.5}}}, {"quantity": "the formation energy of charge +2, in eV, with atoms exchanged with their elements and the Fermi level at the valence edge of Si", "methods_and_checks": ["Plane-wave PAW DFT, with waves that fade out about a cutoff of 510 eV and end at 561, the one k-point (¼, ¼, ¼) and 0.01 eV of Gaussian smearing. The meta-GGA r²SCAN and the screened hybrid HSE06 each relaxed all the atoms, at a fixed lattice. Each cell is a periodic stack of 200 to 350 atoms or so, and a charge's images are corrected for in a model of layered dielectrics. Each charge has the lowest form that a search found near that site with the charge kept at the defect. Where a level lies outside the stack's gap, one of its charges is only metastable, and may lie several eV over a form that gives its carrier to the bands. A layer's band edges are calculated apart, in the same functional on a k-mesh, and lined up by the potential at its inner atoms. They are the bulk material's, and lack a thin layer's confinement, though a monolayer's are those of the lone sheet. A crystal's have r²SCAN's shift from spin–orbit coupling, which nothing else has, and a glass's lie in the tails of its bands. Against 10 measured levels of dangling bonds at Si and SiC under SiO₂, HSE06 was 0.58 eV off on average (28% of the gap). That failed our check, as it did no better between like cases than predicting no change. On Si its +1/0 levels were on average 0.31 eV too low (28%), and its 0/−1 levels 0.13 eV too high (12%). On SiC those of a C adatom over a second-layer C, which may not be the measured centre, were 2.01 eV too high (62%). Against 46 measured levels of main-group defects in bulk crystals, placed in the middle of such stacks' channels, HSE06 gave a value for 43, and was 0.13 eV off on average (7% of the gap). That missed our marks, but beat predicting no change between like cases. Against 24 measured levels of transition metals placed likewise, HSE06 was 0.18 eV off on average (13% of the gap). That passed our check. Against 9 measured levels in insulators, which are less surely assigned, HSE06 gave a value for 7, and was 0.54 eV off on average (8% of the insulator's calculated gap), mostly too low. That missed our marks, but beat predicting no change between like cases. Against 36 measured valence offsets at insulators, HSE06 was 0.73 eV off on average (36% of their size), mostly too low. That missed our marks, but beat predicting no change between like cases. HSE06's isotropic hyperfine couplings were a median of 22% from 9 measured ones. That missed our marks, but beat predicting no change between like cases."], "members": [{"member": "7.0 Å into the Si from interface 1, Si(111) under Si₃N₄ (at Si65, which was bonded to four Si)", "note": "In r²SCAN charge −2 lies 0.30 eV lower, by its relaxation alone, once the defect has moved to a site nearby, which isn't counted here. A cell of twice the area moves HSE06's energy of charge −2 by -0.22 eV, so the values aren't converged to better than that.", "HSE06": 4.2, "HISS": 4.27, "r²SCAN": 4.35}, {"member": "4.6 Å into the Si from interface 1, Si(111) under Si₃N₄ (at Si77, which was bonded to four Si)", "note": "In r²SCAN charge +2 lies 0.22 eV lower, by its relaxation alone, once the defect has moved to a site nearby, which isn't counted here. In r²SCAN charge +1 lies 0.18 eV lower, by its relaxation alone, once the defect has moved to a site nearby, which isn't counted here. In r²SCAN charge 0 lies 0.10 eV lower, by its relaxation alone, once the defect has moved to a site nearby, which isn't counted here. In r²SCAN charge −1 lies 0.14 eV lower, by its relaxation alone, once the defect has moved to a site nearby, which isn't counted here. In r²SCAN charge −2 lies 0.33 eV lower, by its relaxation alone, once the defect has moved to a site nearby, which isn't counted here. A cell of twice the area moves HSE06's energy of charge −2 by -0.19 eV, so the values aren't converged to better than that.", "HSE06": 4.1, "HISS": 4.24, "r²SCAN": 4.2}, {"member": "3.7 Å into the Si from interface 1, Si(111) under Si₃N₄ (at Si86, which was bonded to four Si)", "note": "In HSE06's charge +1, 0, −1 and −2 one of the stack's own H atoms has left its bond (N149–H150), which makes another defect. Its energy and levels include that reaction.", "HSE06": 2.37, "HISS": 2.27, "r²SCAN": 2.72}, {"member": "1.7 Å into the Si from interface 1, Si(111) under Si₃N₄ (at Si102, which was bonded to four Si)", "note": "In HSE06's charge +2, +1 and 0 a neighbouring N has moved into the vacant site and left its own, which makes another defect. So a level between such a charge and another joins two different defects. In charge +1 the atoms ended in different forms in HSE06 and r²SCAN, so part of their difference is one of structure. In HSE06's charge +2, +1 and 0 one of the stack's own H atoms has left its bond (N147–H148), which makes another defect. Its energy and levels include that reaction.", "HSE06": 2.55, "HISS": 2.63, "r²SCAN": 2.93}, {"member": "0.7 Å into the Si from interface 1, Si(111) under Si₃N₄ (at Si111, which was bonded to three Si and one N)", "note": "In r²SCAN charge 0 lies 0.41 eV lower, by its relaxation alone, once the defect has moved to a site nearby, which isn't counted here. In r²SCAN charge −1 lies 0.44 eV lower, by its relaxation alone, once the defect has moved to a site nearby, which isn't counted here. In HSE06's charge +2 and +1 a neighbouring Si has moved into the vacant site and left its own, which makes another defect. So a level between such a charge and another joins two different defects. In HSE06 these atoms have left their sites in the clean stack, by up to 2.0 Å: in charge +2, Si102 and N276; in charge +1, N276. The energies and levels of such a charge include that rearrangement.", "HSE06": 2.99, "HISS": 3.06, "r²SCAN": 3.52}], "agreement": {"margin": 0.05, "all methods": {"on_each_member's_sign": {"agree": 5, "disagree": 0}, "on_each_pair's_order": {"agree": 9, "disagree": 0, "too_close_to_tell": 1}}, "HISS against HSE06": {"on_each_member's_sign": {"agree": 5, "disagree": 0}, "on_each_pair's_order": {"agree": 9, "disagree": 0, "too_close_to_tell": 1}, "mean_difference": 0.052, "mean_absolute_difference_as_percent_of_the_mean_size": 2.8, "mean_absolute_difference_in_changes_between_members_as_percent_of_their_mean_size": 9.4}, "r²SCAN against HSE06": {"on_each_member's_sign": {"agree": 5, "disagree": 0}, "on_each_pair's_order": {"agree": 10, "disagree": 0}, "mean_difference": 0.302, "mean_absolute_difference_as_percent_of_the_mean_size": 9.3, "mean_absolute_difference_in_changes_between_members_as_percent_of_their_mean_size": 20.9}}}, {"quantity": "the formation energy of charge +1, in eV, with atoms exchanged with their elements and the Fermi level at the valence edge of Si", "methods_and_checks": ["Plane-wave PAW DFT, with waves that fade out about a cutoff of 510 eV and end at 561, the one k-point (¼, ¼, ¼) and 0.01 eV of Gaussian smearing. The meta-GGA r²SCAN and the screened hybrid HSE06 each relaxed all the atoms, at a fixed lattice. Each cell is a periodic stack of 200 to 350 atoms or so, and a charge's images are corrected for in a model of layered dielectrics. Each charge has the lowest form that a search found near that site with the charge kept at the defect. Where a level lies outside the stack's gap, one of its charges is only metastable, and may lie several eV over a form that gives its carrier to the bands. A layer's band edges are calculated apart, in the same functional on a k-mesh, and lined up by the potential at its inner atoms. They are the bulk material's, and lack a thin layer's confinement, though a monolayer's are those of the lone sheet. A crystal's have r²SCAN's shift from spin–orbit coupling, which nothing else has, and a glass's lie in the tails of its bands. Against 10 measured levels of dangling bonds at Si and SiC under SiO₂, HSE06 was 0.58 eV off on average (28% of the gap). That failed our check, as it did no better between like cases than predicting no change. On Si its +1/0 levels were on average 0.31 eV too low (28%), and its 0/−1 levels 0.13 eV too high (12%). On SiC those of a C adatom over a second-layer C, which may not be the measured centre, were 2.01 eV too high (62%). Against 46 measured levels of main-group defects in bulk crystals, placed in the middle of such stacks' channels, HSE06 gave a value for 43, and was 0.13 eV off on average (7% of the gap). That missed our marks, but beat predicting no change between like cases. Against 24 measured levels of transition metals placed likewise, HSE06 was 0.18 eV off on average (13% of the gap). That passed our check. Against 9 measured levels in insulators, which are less surely assigned, HSE06 gave a value for 7, and was 0.54 eV off on average (8% of the insulator's calculated gap), mostly too low. That missed our marks, but beat predicting no change between like cases. Against 36 measured valence offsets at insulators, HSE06 was 0.73 eV off on average (36% of their size), mostly too low. That missed our marks, but beat predicting no change between like cases. HSE06's isotropic hyperfine couplings were a median of 22% from 9 measured ones. That missed our marks, but beat predicting no change between like cases."], "members": [{"member": "7.0 Å into the Si from interface 1, Si(111) under Si₃N₄ (at Si65, which was bonded to four Si)", "note": "In r²SCAN charge −2 lies 0.30 eV lower, by its relaxation alone, once the defect has moved to a site nearby, which isn't counted here. A cell of twice the area moves HSE06's energy of charge −2 by -0.22 eV, so the values aren't converged to better than that.", "HSE06": 4.09, "HISS": 4.36, "r²SCAN": 4.01}, {"member": "4.6 Å into the Si from interface 1, Si(111) under Si₃N₄ (at Si77, which was bonded to four Si)", "note": "In r²SCAN charge +2 lies 0.22 eV lower, by its relaxation alone, once the defect has moved to a site nearby, which isn't counted here. In r²SCAN charge +1 lies 0.18 eV lower, by its relaxation alone, once the defect has moved to a site nearby, which isn't counted here. In r²SCAN charge 0 lies 0.10 eV lower, by its relaxation alone, once the defect has moved to a site nearby, which isn't counted here. In r²SCAN charge −1 lies 0.14 eV lower, by its relaxation alone, once the defect has moved to a site nearby, which isn't counted here. In r²SCAN charge −2 lies 0.33 eV lower, by its relaxation alone, once the defect has moved to a site nearby, which isn't counted here. A cell of twice the area moves HSE06's energy of charge −2 by -0.19 eV, so the values aren't converged to better than that.", "HSE06": 3.78, "HISS": 4.01, "r²SCAN": 3.72}, {"member": "3.7 Å into the Si from interface 1, Si(111) under Si₃N₄ (at Si86, which was bonded to four Si)", "note": "In HSE06's charge +1, 0, −1 and −2 one of the stack's own H atoms has left its bond (N149–H150), which makes another defect. Its energy and levels include that reaction.", "HSE06": 2.54, "HISS": 2.56, "r²SCAN": 2.56}, {"member": "1.7 Å into the Si from interface 1, Si(111) under Si₃N₄ (at Si102, which was bonded to four Si)", "note": "In HSE06's charge +2, +1 and 0 a neighbouring N has moved into the vacant site and left its own, which makes another defect. So a level between such a charge and another joins two different defects. In charge +1 the atoms ended in different forms in HSE06 and r²SCAN, so part of their difference is one of structure. In HSE06's charge +2, +1 and 0 one of the stack's own H atoms has left its bond (N147–H148), which makes another defect. Its energy and levels include that reaction.", "HSE06": 2.68, "HISS": 2.86, "r²SCAN": 2.76}, {"member": "0.7 Å into the Si from interface 1, Si(111) under Si₃N₄ (at Si111, which was bonded to three Si and one N)", "note": "In r²SCAN charge 0 lies 0.41 eV lower, by its relaxation alone, once the defect has moved to a site nearby, which isn't counted here. In r²SCAN charge −1 lies 0.44 eV lower, by its relaxation alone, once the defect has moved to a site nearby, which isn't counted here. In HSE06's charge +2 and +1 a neighbouring Si has moved into the vacant site and left its own, which makes another defect. So a level between such a charge and another joins two different defects. In HSE06 these atoms have left their sites in the clean stack, by up to 2.0 Å: in charge +2, Si102 and N276; in charge +1, N276. The energies and levels of such a charge include that rearrangement.", "HSE06": 3.44, "HISS": 3.62, "r²SCAN": 3.64}], "agreement": {"margin": 0.05, "all methods": {"on_each_member's_sign": {"agree": 5, "disagree": 0}, "on_each_pair's_order": {"agree": 10, "disagree": 0}}, "HISS against HSE06": {"on_each_member's_sign": {"agree": 5, "disagree": 0}, "on_each_pair's_order": {"agree": 10, "disagree": 0}, "mean_difference": 0.176, "mean_absolute_difference_as_percent_of_the_mean_size": 5.3, "mean_absolute_difference_in_changes_between_members_as_percent_of_their_mean_size": 13.1}, "r²SCAN against HSE06": {"on_each_member's_sign": {"agree": 5, "disagree": 0}, "on_each_pair's_order": {"agree": 10, "disagree": 0}, "mean_difference": 0.032, "mean_absolute_difference_as_percent_of_the_mean_size": 2.7, "mean_absolute_difference_in_changes_between_members_as_percent_of_their_mean_size": 16.7}}}, {"quantity": "the formation energy of charge 0, in eV, with atoms exchanged with their elements", "methods_and_checks": ["Plane-wave PAW DFT, with waves that fade out about a cutoff of 510 eV and end at 561, the one k-point (¼, ¼, ¼) and 0.01 eV of Gaussian smearing. The meta-GGA r²SCAN and the screened hybrid HSE06 each relaxed all the atoms, at a fixed lattice. Each cell is a periodic stack of 200 to 350 atoms or so, and a charge's images are corrected for in a model of layered dielectrics. Each charge has the lowest form that a search found near that site with the charge kept at the defect. Where a level lies outside the stack's gap, one of its charges is only metastable, and may lie several eV over a form that gives its carrier to the bands. A layer's band edges are calculated apart, in the same functional on a k-mesh, and lined up by the potential at its inner atoms. They are the bulk material's, and lack a thin layer's confinement, though a monolayer's are those of the lone sheet. A crystal's have r²SCAN's shift from spin–orbit coupling, which nothing else has, and a glass's lie in the tails of its bands. Against 10 measured levels of dangling bonds at Si and SiC under SiO₂, HSE06 was 0.58 eV off on average (28% of the gap). That failed our check, as it did no better between like cases than predicting no change. On Si its +1/0 levels were on average 0.31 eV too low (28%), and its 0/−1 levels 0.13 eV too high (12%). On SiC those of a C adatom over a second-layer C, which may not be the measured centre, were 2.01 eV too high (62%). Against 46 measured levels of main-group defects in bulk crystals, placed in the middle of such stacks' channels, HSE06 gave a value for 43, and was 0.13 eV off on average (7% of the gap). That missed our marks, but beat predicting no change between like cases. Against 24 measured levels of transition metals placed likewise, HSE06 was 0.18 eV off on average (13% of the gap). That passed our check. Against 9 measured levels in insulators, which are less surely assigned, HSE06 gave a value for 7, and was 0.54 eV off on average (8% of the insulator's calculated gap), mostly too low. That missed our marks, but beat predicting no change between like cases. Against 36 measured valence offsets at insulators, HSE06 was 0.73 eV off on average (36% of their size), mostly too low. That missed our marks, but beat predicting no change between like cases. HSE06's isotropic hyperfine couplings were a median of 22% from 9 measured ones. That missed our marks, but beat predicting no change between like cases."], "members": [{"member": "7.0 Å into the Si from interface 1, Si(111) under Si₃N₄ (at Si65, which was bonded to four Si)", "note": "In r²SCAN charge −2 lies 0.30 eV lower, by its relaxation alone, once the defect has moved to a site nearby, which isn't counted here. A cell of twice the area moves HSE06's energy of charge −2 by -0.22 eV, so the values aren't converged to better than that.", "HSE06": 4.02, "HISS": 4.58, "r²SCAN": 3.81}, {"member": "4.6 Å into the Si from interface 1, Si(111) under Si₃N₄ (at Si77, which was bonded to four Si)", "note": "In r²SCAN charge +2 lies 0.22 eV lower, by its relaxation alone, once the defect has moved to a site nearby, which isn't counted here. In r²SCAN charge +1 lies 0.18 eV lower, by its relaxation alone, once the defect has moved to a site nearby, which isn't counted here. In r²SCAN charge 0 lies 0.10 eV lower, by its relaxation alone, once the defect has moved to a site nearby, which isn't counted here. In r²SCAN charge −1 lies 0.14 eV lower, by its relaxation alone, once the defect has moved to a site nearby, which isn't counted here. In r²SCAN charge −2 lies 0.33 eV lower, by its relaxation alone, once the defect has moved to a site nearby, which isn't counted here. A cell of twice the area moves HSE06's energy of charge −2 by -0.19 eV, so the values aren't converged to better than that.", "HSE06": 3.79, "HISS": 4.32, "r²SCAN": 3.57}, {"member": "3.7 Å into the Si from interface 1, Si(111) under Si₃N₄ (at Si86, which was bonded to four Si)", "note": "In HSE06's charge +1, 0, −1 and −2 one of the stack's own H atoms has left its bond (N149–H150), which makes another defect. Its energy and levels include that reaction.", "HSE06": 1.8, "HISS": 2.0, "r²SCAN": 1.67}, {"member": "1.7 Å into the Si from interface 1, Si(111) under Si₃N₄ (at Si102, which was bonded to four Si)", "note": "In HSE06's charge +2, +1 and 0 a neighbouring N has moved into the vacant site and left its own, which makes another defect. So a level between such a charge and another joins two different defects. In charge +1 the atoms ended in different forms in HSE06 and r²SCAN, so part of their difference is one of structure. In HSE06's charge +2, +1 and 0 one of the stack's own H atoms has left its bond (N147–H148), which makes another defect. Its energy and levels include that reaction.", "HSE06": 2.07, "HISS": 2.35, "r²SCAN": 1.9}, {"member": "0.7 Å into the Si from interface 1, Si(111) under Si₃N₄ (at Si111, which was bonded to three Si and one N)", "note": "In r²SCAN charge 0 lies 0.41 eV lower, by its relaxation alone, once the defect has moved to a site nearby, which isn't counted here. In r²SCAN charge −1 lies 0.44 eV lower, by its relaxation alone, once the defect has moved to a site nearby, which isn't counted here. In HSE06's charge +2 and +1 a neighbouring Si has moved into the vacant site and left its own, which makes another defect. So a level between such a charge and another joins two different defects. In HSE06 these atoms have left their sites in the clean stack, by up to 2.0 Å: in charge +2, Si102 and N276; in charge +1, N276. The energies and levels of such a charge include that rearrangement.", "HSE06": 3.94, "HISS": 4.38, "r²SCAN": 3.73}], "agreement": {"margin": 0.05, "all methods": {"on_each_member's_sign": {"agree": 5, "disagree": 0}, "on_each_pair's_order": {"agree": 10, "disagree": 0}}, "HISS against HSE06": {"on_each_member's_sign": {"agree": 5, "disagree": 0}, "on_each_pair's_order": {"agree": 10, "disagree": 0}, "mean_difference": 0.402, "mean_absolute_difference_as_percent_of_the_mean_size": 12.9, "mean_absolute_difference_in_changes_between_members_as_percent_of_their_mean_size": 15.4}, "r²SCAN against HSE06": {"on_each_member's_sign": {"agree": 5, "disagree": 0}, "on_each_pair's_order": {"agree": 10, "disagree": 0}, "mean_difference": -0.188, "mean_absolute_difference_as_percent_of_the_mean_size": 6.0, "mean_absolute_difference_in_changes_between_members_as_percent_of_their_mean_size": 3.5}}}, {"quantity": "the formation energy of charge −1, in eV, with atoms exchanged with their elements and the Fermi level at the valence edge of Si", "methods_and_checks": ["Plane-wave PAW DFT, with waves that fade out about a cutoff of 510 eV and end at 561, the one k-point (¼, ¼, ¼) and 0.01 eV of Gaussian smearing. The meta-GGA r²SCAN and the screened hybrid HSE06 each relaxed all the atoms, at a fixed lattice. Each cell is a periodic stack of 200 to 350 atoms or so, and a charge's images are corrected for in a model of layered dielectrics. Each charge has the lowest form that a search found near that site with the charge kept at the defect. Where a level lies outside the stack's gap, one of its charges is only metastable, and may lie several eV over a form that gives its carrier to the bands. A layer's band edges are calculated apart, in the same functional on a k-mesh, and lined up by the potential at its inner atoms. They are the bulk material's, and lack a thin layer's confinement, though a monolayer's are those of the lone sheet. A crystal's have r²SCAN's shift from spin–orbit coupling, which nothing else has, and a glass's lie in the tails of its bands. Against 10 measured levels of dangling bonds at Si and SiC under SiO₂, HSE06 was 0.58 eV off on average (28% of the gap). That failed our check, as it did no better between like cases than predicting no change. On Si its +1/0 levels were on average 0.31 eV too low (28%), and its 0/−1 levels 0.13 eV too high (12%). On SiC those of a C adatom over a second-layer C, which may not be the measured centre, were 2.01 eV too high (62%). Against 46 measured levels of main-group defects in bulk crystals, placed in the middle of such stacks' channels, HSE06 gave a value for 43, and was 0.13 eV off on average (7% of the gap). That missed our marks, but beat predicting no change between like cases. Against 24 measured levels of transition metals placed likewise, HSE06 was 0.18 eV off on average (13% of the gap). That passed our check. Against 9 measured levels in insulators, which are less surely assigned, HSE06 gave a value for 7, and was 0.54 eV off on average (8% of the insulator's calculated gap), mostly too low. That missed our marks, but beat predicting no change between like cases. Against 36 measured valence offsets at insulators, HSE06 was 0.73 eV off on average (36% of their size), mostly too low. That missed our marks, but beat predicting no change between like cases. HSE06's isotropic hyperfine couplings were a median of 22% from 9 measured ones. That missed our marks, but beat predicting no change between like cases."], "members": [{"member": "7.0 Å into the Si from interface 1, Si(111) under Si₃N₄ (at Si65, which was bonded to four Si)", "note": "In r²SCAN charge −2 lies 0.30 eV lower, by its relaxation alone, once the defect has moved to a site nearby, which isn't counted here. A cell of twice the area moves HSE06's energy of charge −2 by -0.22 eV, so the values aren't converged to better than that.", "HSE06": 4.84, "HISS": 5.6, "r²SCAN": 4.38}, {"member": "4.6 Å into the Si from interface 1, Si(111) under Si₃N₄ (at Si77, which was bonded to four Si)", "note": "In r²SCAN charge +2 lies 0.22 eV lower, by its relaxation alone, once the defect has moved to a site nearby, which isn't counted here. In r²SCAN charge +1 lies 0.18 eV lower, by its relaxation alone, once the defect has moved to a site nearby, which isn't counted here. In r²SCAN charge 0 lies 0.10 eV lower, by its relaxation alone, once the defect has moved to a site nearby, which isn't counted here. In r²SCAN charge −1 lies 0.14 eV lower, by its relaxation alone, once the defect has moved to a site nearby, which isn't counted here. In r²SCAN charge −2 lies 0.33 eV lower, by its relaxation alone, once the defect has moved to a site nearby, which isn't counted here. A cell of twice the area moves HSE06's energy of charge −2 by -0.19 eV, so the values aren't converged to better than that.", "HSE06": 4.59, "HISS": 5.28, "r²SCAN": 4.15}, {"member": "3.7 Å into the Si from interface 1, Si(111) under Si₃N₄ (at Si86, which was bonded to four Si)", "note": "In HSE06's charge +1, 0, −1 and −2 one of the stack's own H atoms has left its bond (N149–H150), which makes another defect. Its energy and levels include that reaction.", "HSE06": 2.72, "HISS": 3.1, "r²SCAN": 2.33}, {"member": "1.7 Å into the Si from interface 1, Si(111) under Si₃N₄ (at Si102, which was bonded to four Si)", "note": "In HSE06's charge +2, +1 and 0 a neighbouring N has moved into the vacant site and left its own, which makes another defect. So a level between such a charge and another joins two different defects. In charge +1 the atoms ended in different forms in HSE06 and r²SCAN, so part of their difference is one of structure. In HSE06's charge +2, +1 and 0 one of the stack's own H atoms has left its bond (N147–H148), which makes another defect. Its energy and levels include that reaction.", "HSE06": 4.34, "HISS": 5.04, "r²SCAN": 3.88}, {"member": "0.7 Å into the Si from interface 1, Si(111) under Si₃N₄ (at Si111, which was bonded to three Si and one N)", "note": "In r²SCAN charge 0 lies 0.41 eV lower, by its relaxation alone, once the defect has moved to a site nearby, which isn't counted here. In r²SCAN charge −1 lies 0.44 eV lower, by its relaxation alone, once the defect has moved to a site nearby, which isn't counted here. In HSE06's charge +2 and +1 a neighbouring Si has moved into the vacant site and left its own, which makes another defect. So a level between such a charge and another joins two different defects. In HSE06 these atoms have left their sites in the clean stack, by up to 2.0 Å: in charge +2, Si102 and N276; in charge +1, N276. The energies and levels of such a charge include that rearrangement.", "HSE06": 4.73, "HISS": 5.38, "r²SCAN": 4.31}], "agreement": {"margin": 0.05, "all methods": {"on_each_member's_sign": {"agree": 5, "disagree": 0}, "on_each_pair's_order": {"agree": 10, "disagree": 0}}, "HISS against HSE06": {"on_each_member's_sign": {"agree": 5, "disagree": 0}, "on_each_pair's_order": {"agree": 10, "disagree": 0}, "mean_difference": 0.636, "mean_absolute_difference_as_percent_of_the_mean_size": 15.0, "mean_absolute_difference_in_changes_between_members_as_percent_of_their_mean_size": 17.5}, "r²SCAN against HSE06": {"on_each_member's_sign": {"agree": 5, "disagree": 0}, "on_each_pair's_order": {"agree": 10, "disagree": 0}, "mean_difference": -0.434, "mean_absolute_difference_as_percent_of_the_mean_size": 10.2, "mean_absolute_difference_in_changes_between_members_as_percent_of_their_mean_size": 3.9}}}, {"quantity": "the formation energy of charge −2, in eV, with atoms exchanged with their elements and the Fermi level at the valence edge of Si", "methods_and_checks": ["Plane-wave PAW DFT, with waves that fade out about a cutoff of 510 eV and end at 561, the one k-point (¼, ¼, ¼) and 0.01 eV of Gaussian smearing. The meta-GGA r²SCAN and the screened hybrid HSE06 each relaxed all the atoms, at a fixed lattice. Each cell is a periodic stack of 200 to 350 atoms or so, and a charge's images are corrected for in a model of layered dielectrics. Each charge has the lowest form that a search found near that site with the charge kept at the defect. Where a level lies outside the stack's gap, one of its charges is only metastable, and may lie several eV over a form that gives its carrier to the bands. A layer's band edges are calculated apart, in the same functional on a k-mesh, and lined up by the potential at its inner atoms. They are the bulk material's, and lack a thin layer's confinement, though a monolayer's are those of the lone sheet. A crystal's have r²SCAN's shift from spin–orbit coupling, which nothing else has, and a glass's lie in the tails of its bands. Against 10 measured levels of dangling bonds at Si and SiC under SiO₂, HSE06 was 0.58 eV off on average (28% of the gap). That failed our check, as it did no better between like cases than predicting no change. On Si its +1/0 levels were on average 0.31 eV too low (28%), and its 0/−1 levels 0.13 eV too high (12%). On SiC those of a C adatom over a second-layer C, which may not be the measured centre, were 2.01 eV too high (62%). Against 46 measured levels of main-group defects in bulk crystals, placed in the middle of such stacks' channels, HSE06 gave a value for 43, and was 0.13 eV off on average (7% of the gap). That missed our marks, but beat predicting no change between like cases. Against 24 measured levels of transition metals placed likewise, HSE06 was 0.18 eV off on average (13% of the gap). That passed our check. Against 9 measured levels in insulators, which are less surely assigned, HSE06 gave a value for 7, and was 0.54 eV off on average (8% of the insulator's calculated gap), mostly too low. That missed our marks, but beat predicting no change between like cases. Against 36 measured valence offsets at insulators, HSE06 was 0.73 eV off on average (36% of their size), mostly too low. That missed our marks, but beat predicting no change between like cases. HSE06's isotropic hyperfine couplings were a median of 22% from 9 measured ones. That missed our marks, but beat predicting no change between like cases."], "members": [{"member": "7.0 Å into the Si from interface 1, Si(111) under Si₃N₄ (at Si65, which was bonded to four Si)", "note": "In r²SCAN charge −2 lies 0.30 eV lower, by its relaxation alone, once the defect has moved to a site nearby, which isn't counted here. A cell of twice the area moves HSE06's energy of charge −2 by -0.22 eV, so the values aren't converged to better than that.", "HSE06": 6.02, "HISS": 7.13, "r²SCAN": 5.31}, {"member": "4.6 Å into the Si from interface 1, Si(111) under Si₃N₄ (at Si77, which was bonded to four Si)", "note": "In r²SCAN charge +2 lies 0.22 eV lower, by its relaxation alone, once the defect has moved to a site nearby, which isn't counted here. In r²SCAN charge +1 lies 0.18 eV lower, by its relaxation alone, once the defect has moved to a site nearby, which isn't counted here. In r²SCAN charge 0 lies 0.10 eV lower, by its relaxation alone, once the defect has moved to a site nearby, which isn't counted here. In r²SCAN charge −1 lies 0.14 eV lower, by its relaxation alone, once the defect has moved to a site nearby, which isn't counted here. In r²SCAN charge −2 lies 0.33 eV lower, by its relaxation alone, once the defect has moved to a site nearby, which isn't counted here. A cell of twice the area moves HSE06's energy of charge −2 by -0.19 eV, so the values aren't converged to better than that.", "HSE06": 5.88, "HISS": 6.93, "r²SCAN": 5.21}, {"member": "3.7 Å into the Si from interface 1, Si(111) under Si₃N₄ (at Si86, which was bonded to four Si)", "note": "In HSE06's charge +1, 0, −1 and −2 one of the stack's own H atoms has left its bond (N149–H150), which makes another defect. Its energy and levels include that reaction.", "HSE06": 4.15, "HISS": 4.84, "r²SCAN": 3.5}, {"member": "1.7 Å into the Si from interface 1, Si(111) under Si₃N₄ (at Si102, which was bonded to four Si)", "note": "In HSE06's charge +2, +1 and 0 a neighbouring N has moved into the vacant site and left its own, which makes another defect. So a level between such a charge and another joins two different defects. In charge +1 the atoms ended in different forms in HSE06 and r²SCAN, so part of their difference is one of structure. In HSE06's charge +2, +1 and 0 one of the stack's own H atoms has left its bond (N147–H148), which makes another defect. Its energy and levels include that reaction.", "HSE06": 5.51, "HISS": 6.56, "r²SCAN": 4.83}, {"member": "0.7 Å into the Si from interface 1, Si(111) under Si₃N₄ (at Si111, which was bonded to three Si and one N)", "note": "In r²SCAN charge 0 lies 0.41 eV lower, by its relaxation alone, once the defect has moved to a site nearby, which isn't counted here. In r²SCAN charge −1 lies 0.44 eV lower, by its relaxation alone, once the defect has moved to a site nearby, which isn't counted here. In HSE06's charge +2 and +1 a neighbouring Si has moved into the vacant site and left its own, which makes another defect. So a level between such a charge and another joins two different defects. In HSE06 these atoms have left their sites in the clean stack, by up to 2.0 Å: in charge +2, Si102 and N276; in charge +1, N276. The energies and levels of such a charge include that rearrangement.", "HSE06": 6.03, "HISS": 7.08, "r²SCAN": 5.36}], "agreement": {"margin": 0.05, "all methods": {"on_each_member's_sign": {"agree": 5, "disagree": 0}, "on_each_pair's_order": {"agree": 9, "disagree": 0, "too_close_to_tell": 1}}, "HISS against HSE06": {"on_each_member's_sign": {"agree": 5, "disagree": 0}, "on_each_pair's_order": {"agree": 9, "disagree": 0, "too_close_to_tell": 1}, "mean_difference": 0.99, "mean_absolute_difference_as_percent_of_the_mean_size": 17.9, "mean_absolute_difference_in_changes_between_members_as_percent_of_their_mean_size": 19.7}, "r²SCAN against HSE06": {"on_each_member's_sign": {"agree": 5, "disagree": 0}, "on_each_pair's_order": {"agree": 9, "disagree": 0, "too_close_to_tell": 1}, "mean_difference": -0.676, "mean_absolute_difference_as_percent_of_the_mean_size": 12.3, "mean_absolute_difference_in_changes_between_members_as_percent_of_their_mean_size": 3.0}}}, {"quantity": "the level +2/0, in eV over the valence edge of Si", "methods_and_checks": ["Plane-wave PAW DFT, with waves that fade out about a cutoff of 510 eV and end at 561, the one k-point (¼, ¼, ¼) and 0.01 eV of Gaussian smearing. The meta-GGA r²SCAN and the screened hybrid HSE06 each relaxed all the atoms, at a fixed lattice. Each cell is a periodic stack of 200 to 350 atoms or so, and a charge's images are corrected for in a model of layered dielectrics. Each charge has the lowest form that a search found near that site with the charge kept at the defect. Where a level lies outside the stack's gap, one of its charges is only metastable, and may lie several eV over a form that gives its carrier to the bands. A layer's band edges are calculated apart, in the same functional on a k-mesh, and lined up by the potential at its inner atoms. They are the bulk material's, and lack a thin layer's confinement, though a monolayer's are those of the lone sheet. A crystal's have r²SCAN's shift from spin–orbit coupling, which nothing else has, and a glass's lie in the tails of its bands. Against 10 measured levels of dangling bonds at Si and SiC under SiO₂, HSE06 was 0.58 eV off on average (28% of the gap). That failed our check, as it did no better between like cases than predicting no change. On Si its +1/0 levels were on average 0.31 eV too low (28%), and its 0/−1 levels 0.13 eV too high (12%). On SiC those of a C adatom over a second-layer C, which may not be the measured centre, were 2.01 eV too high (62%). Against 46 measured levels of main-group defects in bulk crystals, placed in the middle of such stacks' channels, HSE06 gave a value for 43, and was 0.13 eV off on average (7% of the gap). That missed our marks, but beat predicting no change between like cases. Against 24 measured levels of transition metals placed likewise, HSE06 was 0.18 eV off on average (13% of the gap). That passed our check. Against 9 measured levels in insulators, which are less surely assigned, HSE06 gave a value for 7, and was 0.54 eV off on average (8% of the insulator's calculated gap), mostly too low. That missed our marks, but beat predicting no change between like cases. Against 36 measured valence offsets at insulators, HSE06 was 0.73 eV off on average (36% of their size), mostly too low. That missed our marks, but beat predicting no change between like cases. HSE06's isotropic hyperfine couplings were a median of 22% from 9 measured ones. That missed our marks, but beat predicting no change between like cases."], "members": [{"member": "3.7 Å into the Si from interface 1, Si(111) under Si₃N₄ (at Si86, which was bonded to four Si)", "note": "In HSE06's charge +1, 0, −1 and −2 one of the stack's own H atoms has left its bond (N149–H150), which makes another defect. Its energy and levels include that reaction.", "HSE06": -0.29, "HISS": -0.13, "TASK": -0.78, "r²SCAN": -0.52}, {"member": "1.7 Å into the Si from interface 1, Si(111) under Si₃N₄ (at Si102, which was bonded to four Si)", "note": "In HSE06's charge +2, +1 and 0 a neighbouring N has moved into the vacant site and left its own, which makes another defect. So a level between such a charge and another joins two different defects. In charge +1 the atoms ended in different forms in HSE06 and r²SCAN, so part of their difference is one of structure. In HSE06's charge +2, +1 and 0 one of the stack's own H atoms has left its bond (N147–H148), which makes another defect. Its energy and levels include that reaction.", "HSE06": -0.24, "HISS": -0.14, "r²SCAN": -0.51}, {"member": "0.7 Å into the Si from interface 1, Si(111) under Si₃N₄ (at Si111, which was bonded to three Si and one N)", "note": "In r²SCAN charge 0 lies 0.41 eV lower, by its relaxation alone, once the defect has moved to a site nearby, which isn't counted here. In r²SCAN charge −1 lies 0.44 eV lower, by its relaxation alone, once the defect has moved to a site nearby, which isn't counted here. In HSE06's charge +2 and +1 a neighbouring Si has moved into the vacant site and left its own, which makes another defect. So a level between such a charge and another joins two different defects. In HSE06 these atoms have left their sites in the clean stack, by up to 2.0 Å: in charge +2, Si102 and N276; in charge +1, N276. The energies and levels of such a charge include that rearrangement.", "HSE06": 0.48, "TASK": 0.03, "r²SCAN": 0.1}]}]}